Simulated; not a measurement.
{"formula": "Mn2Fe3Sb(PO4)6", "space_group": "R3", "property": "relaxed structure and formation energy", "method": {"name": "r²SCAN+U (U = 1.7 eV on Mn and 2.5 eV on Fe)", "program": "dft", "known_error": "On oxides and halides with a U in our tests, it missed measured formation enthalpies by 0.03 eV per atom and volumes by 1% on average. Its competing phases and elements may have used one too. Put on one zero, their energies agreed within 0.13 meV per atom in nine of ten, but about one magnetic run in fifty ended in another state."}, "notes": ["A learned potential took the relaxation's first steps, and DFT finished it. No distortion of lower symmetry was looked for, except any that an order of spins or orbitals brings, so the crystal may be unstable against one.", "The values with spin–orbit coupling rest on a further run, with no atom moved and the spins started along c. All the others leave it out.", "The hull is built from a list of measured and predicted phases of these elements, in the same method. Most of those were relaxed by a learned potential and then loosely by DFT, which in a few left the potential's cell as it was.", "The energies of the metals with a U, and of O₂, F₂ and Cl₂, each have a shift that is fitted to measured formation enthalpies.", "A label such as Mn1 counts that element's sites, in the structure's order.", "The formation energy is relative to Mn's fitted energy, Fe's fitted energy, rhombohedral Sb, black P (measured enthalpies usually start from red P or else from white P, which lies higher) and O₂'s fitted energy.", "Our list of phases has no other structure of this formula, so none was compared.", "The relaxed crystal is itself among the listed phases, one from the Materials Project.", "In our tests on oxides, the gap in r²SCAN with a U missed measured ones by 0.5 eV on average, and was about as often too wide as too narrow.", "r²SCAN+U can choose the wrong magnetic order, or give one to a crystal that really has none."], "structure": {"cell": {"a": 8.589, "c": 21.082}, "sites": [["Mn", "3a", 0, 0, -0.0009], ["Mn", "3a", 0, 0, 0.4931], ["Fe", "3a", 0, 0, 0.1396], ["Fe", "3a", 0, 0, 0.3478], ["Fe", "3a", 0, 0, 0.6377], ["Sb", "3a", 0, 0, 0.8493], ["P", "9b", 0.0024, 0.7088, 0.2426], ["P", "9b", 0.0394, 0.3701, 0.4085], ["O", "9b", 0.0175, 0.8381, 0.9135], ["O", "9b", 0.0183, 0.1833, 0.4157], ["O", "9b", 0.1393, 0.4687, 0.471], ["O", "9b", 0.1391, 0.672, 0.8492], ["O", "9b", 0.1392, 0.6745, 0.9696], ["O", "9b", 0.1442, 0.4702, 0.3507], ["O", "9b", 0.1647, 0.6811, 0.2379], ["O", "9b", 0.1689, 0.4788, 0.7387]], "relaxed_in": "r²SCAN+U (U = 1.7 eV on Mn and 2.5 eV on Fe)", "before_relaxation": {"source": "a calculated one from the Materials Project", "space_group": "R3", "cell": {"a": 8.677, "c": 21.344}, "sites": [["Mn", "3a", 0, 0, 0], ["Mn", "3a", 0, 0, 0.4927], ["Fe", "3a", 0, 0, 0.1401], ["Fe", "3a", 0, 0, 0.3471], ["Fe", "3a", 0, 0, 0.6382], ["Sb", "3a", 0, 0, 0.8491], ["P", "9b", 0.0032, 0.7098, 0.2424], ["P", "9b", 0.0389, 0.3702, 0.4085], ["O", "9b", 0.02, 0.8387, 0.9136], ["O", "9b", 0.0211, 0.1849, 0.4149], ["O", "9b", 0.1383, 0.4661, 0.471], ["O", "9b", 0.138, 0.6684, 0.8494], ["O", "9b", 0.1396, 0.6743, 0.9691], ["O", "9b", 0.1415, 0.474, 0.351], ["O", "9b", 0.1658, 0.6826, 0.2379], ["O", "9b", 0.1681, 0.48, 0.7389]]}}, "values": {"formation_energy_eV_per_atom": -2.24, "energy_above_hull_meV_per_atom": 9, "band_gap_eV": 2.45, "gap_is_direct": false, "least_direct_gap_eV": 2.48, "density_g_per_cm3": 3.58, "volume_Å3_per_atom": 12.47, "magnetic_order": "ferrimagnetic", "kind_of_order_is_decided_in_this_method": true, "net_moment_μB_per_formula_unit": 5.0, "formation_energy_with_spin_orbit_eV_per_atom": -2.239, "band_gap_with_spin_orbit_eV": 2.43, "dimensions_of_bonding": 3, "is_polar": true, "nearest_neighbours_Å": {"P–O": 1.5, "Fe–O": 1.92, "Sb–O": 1.93, "Mn–O": 2.16}, "neighbours": {"Mn1 and Mn2": "6 O at 2.16 to 2.33 Å", "Fe1, Fe2 and Fe3": "6 O at 1.92 to 2.09 Å [FeO₆ octahedron, angles 78 to 100°]", "Sb": "6 O (3 at 1.93 and 3 at 2.00 Å) [SbO₆ octahedron, angles 79 to 98°]", "P1 and P2": "4 O at 1.50 to 1.60 Å", "O1": "1 P at 1.60 Å, 1 Sb at 2.00 Å (P–O–Sb 134°) and 1 Mn at 2.33 Å", "O2, O7 and O8": "1 P at 1.53 to 1.54 Å, 1 Fe at 2.06 to 2.09 Å and 1 Mn at 2.16 to 2.24 Å", "O3": "1 P at 1.57 Å and 1 Sb at 1.93 Å (P–O–Sb 152°)", "O4, O5 and O6": "1 P at 1.50 to 1.51 Å and 1 Fe at 1.92 to 1.95 Å (P–O–Fe 151 to 156°)"}, "shortest_distances_of_other_pairs_Å": {"Mn–Fe": 2.96, "Mn–Sb": 3.16}, "lowest_mixture_of_other_formulas": [{"formula": "MnFe2Sb2(PO4)6", "space_group": "R-3", "share_of_atoms": 0.389, "formation_energy_eV_per_atom": -2.208, "structure_is_from": "the Materials Project"}, {"formula": "FePO4", "space_group": "P-1", "share_of_atoms": 0.333, "formation_energy_eV_per_atom": -2.197, "structure_is_from": "the Materials Project"}, {"formula": "Mn2P2O7", "space_group": "C2/m", "share_of_atoms": 0.244, "formation_energy_eV_per_atom": -2.459}, {"formula": "FeSbO4", "space_group": "I4_1md", "share_of_atoms": 0.033, "formation_energy_eV_per_atom": -1.694, "structure_is_from": "the Materials Project"}], "energy_above_that_mixture_meV_per_atom": 9}, "notes_on_the_results": {"notes": ["Through its 6 O, Mn1 shares faces with 1 Fe and 1 Sb, and corners with 6 P. Through its 6 O, Mn2 shares faces with 2 Fe, and corners with 6 P. Through its 6 O, each Fe shares a face with 1 Mn, and corners with 6 P. Through its 6 O, Sb shares a face with 1 Mn, and corners with 6 P. Through its 4 O, each P shares corners with 2 Mn, 3 Fe and 1 Sb.", "The FePO₄ in the mixture lies 17 meV per atom below a measured form, which is in space group P3_121 (COD 1518115).", "Occupations of the d shells' natural orbitals, out of 1 for each spin, with U = 2.5 eV on Fe and 1.7 eV on Mn: Mn1, majority 1.00 × 2, 0.99 × 3 and minority 0.07 × 2, 0.02 × 3; Mn2, majority 1.00 × 2, 0.99 × 3 and minority 0.07 × 2, 0.02 × 3; Fe1, majority 1.00, 0.99 × 4 and minority 0.21 × 2, 0.10 × 2, 0.07; Fe2, majority 1.00, 0.99 × 4 and minority 0.21 × 2, 0.10 × 2, 0.07. Other sites are left out.", "The band gap is indirect, from Γ to a point near k = (0.73, −0.36, 0.01). Both edges of the gap belong to the minority spin. The least direct gap within one spin lies at Γ. Here k is in the reciprocal axes of the conventional cell."]}, "run_times": {"relaxation_and_ground_state": ["The learned potential PET-OMat, first guess at the structure, which DFT may not use (36 atoms): 10 s on 4 vCPUs (Intel Xeon).", "r²SCAN+U single point, 44 runs (spin-polarised): from 12 s (36 atoms, 3×3×3 k-mesh, light settings) to 39 s (72 atoms, 16 k-points, light settings) on 16 vCPUs (AMD EPYC), summing to 17 min.", "r²SCAN+U relaxation (36 atoms, 3×3×3 k-mesh, spin-polarised, 6 steps): 22 s on 16 vCPUs (AMD EPYC).", "r²SCAN+U single point with band energies, 3 runs (36 atoms, spin-polarised): from 26 s (16 k-points, bands at 16 k-points) to 67 s (98 k-points, bands at 27 k-points) on 16 vCPUs (AMD EPYC), summing to 2.6 min.", "r²SCAN+U+SOC single point with band energies (36 atoms, 16 k-points, bands at 16 k-points): 4.4 min on 16 vCPUs (AMD EPYC).", "Together these used 6.6 vCPU-hours."]}}